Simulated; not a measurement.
{"formula": "C8H5F3N2", "space_group": "P3_2", "property": "electric field gradients and quadrupole couplings", "method": {"name": "r²SCAN+rVV10", "program": "dft", "known_error": "In our tests on 74 crystals, 83 quadrupole couplings of various elements lay typically 10% from the measured ones, and within 25% four times in five, though small ones can be far off."}, "notes": ["The gradients are for atoms at rest. Vzz is the tensor's principal value of largest size. A coupling is the size of eQVzz/h, for the isotope's tabulated quadrupole moment Q (Stone, IAEA, INDC(NDS)-0833, 2021). A site's number counts its element's sites in the structure's order.", "Our tests had no ²H, and no ¹⁴N in a molecule. Where water or a CH₃, NH₃ or NH₄ group turns, a measured coupling is an average, and can be far smaller.", "The remaining notes are on the crystal's structure and ground state.", "In a crystal of molecules, the gap in r²SCAN+rVV10 was typically 35 to 45% narrower than by G₀W₀ in our tests."], "caution": "Some of these results are doubtful; see the notes after them.", "structure": {"cell": {"a": 12.37, "c": 4.175}, "sites": [["C", "3a", -0.0033, 0.4371, 0], ["C", "3a", 0.0817, 0.298, 0.066], ["C", "3a", 0.0966, 0.524, 0.1767], ["C", "3a", 0.1823, 0.3856, 0.2486], ["C", "3a", 0.1875, 0.4982, 0.301], ["C", "3a", 0.3037, 0.0948, 0.1183], ["C", "3a", 0.3329, 0.0115, 0.2774], ["C", "3a", 0.3886, 0.2164, 0.9628], ["H", "3a", 0.0357, 0.9031, 0.3534], ["H", "3a", 0.1053, 0.6139, 0.2264], ["H", "3a", 0.114, 0.7484, 0.6794], ["H", "3a", 0.2626, 0.5683, 0.4458], ["H", "3a", 0.5303, 0.0736, 0.2425], ["N", "3a", 0.05, 0.1806, 0.9736], ["N", "3a", 0.1828, 0.0564, 0.1388], ["F", "3a", 0.3254, 0.2507, 0.7624], ["F", "3a", 0.4461, 0.3104, 0.1768], ["F", "3a", 0.4799, 0.2136, 0.7964]], "relaxed_in": "r²SCAN+rVV10", "starting_structure": "a measured one from the Crystallography Open Database"}, "values": {"sites": {"C1": {"Vzz_1e21_V_per_m2": 2.86, "asymmetry": 0.29}, "C2": {"Vzz_1e21_V_per_m2": -2.57, "asymmetry": 0.24}, "C3": {"Vzz_1e21_V_per_m2": 2.67, "asymmetry": 0.14}, "C4": {"Vzz_1e21_V_per_m2": 2.09, "asymmetry": 0.44}, "C5": {"Vzz_1e21_V_per_m2": 2.99, "asymmetry": 0.07}, "C6": {"Vzz_1e21_V_per_m2": -0.66, "asymmetry": 0.52}, "C7": {"Vzz_1e21_V_per_m2": 1.68, "asymmetry": 0.7}, "C8": {"Vzz_1e21_V_per_m2": -3.85, "asymmetry": 0.07}, "H1": {"Vzz_1e21_V_per_m2": 2.48, "asymmetry": 0.22, "isotope": "2H", "quadrupole_coupling_size_MHz": 0.172, "highest_NQR_line_MHz": 0.138}, "H2": {"Vzz_1e21_V_per_m2": 2.89, "asymmetry": 0.06, "isotope": "2H", "quadrupole_coupling_size_MHz": 0.2, "highest_NQR_line_MHz": 0.153}, "H3": {"Vzz_1e21_V_per_m2": 2.88, "asymmetry": 0.07, "isotope": "2H", "quadrupole_coupling_size_MHz": 0.199, "highest_NQR_line_MHz": 0.153}, "H4": {"Vzz_1e21_V_per_m2": 2.89, "asymmetry": 0.05, "isotope": "2H", "quadrupole_coupling_size_MHz": 0.199, "highest_NQR_line_MHz": 0.152}, "H5": {"Vzz_1e21_V_per_m2": 2.89, "asymmetry": 0.06, "isotope": "2H", "quadrupole_coupling_size_MHz": 0.2, "highest_NQR_line_MHz": 0.153}, "N1": {"Vzz_1e21_V_per_m2": 6.51, "asymmetry": 0.98, "isotope": "14N", "quadrupole_coupling_size_MHz": 3.22, "highest_NQR_line_MHz": 3.2}, "N2": {"Vzz_1e21_V_per_m2": -8.62, "asymmetry": 0.6, "Vzz_axis": "at 38° to its shortest bond (to C)", "isotope": "14N", "quadrupole_coupling_size_MHz": 4.26, "highest_NQR_line_MHz": 3.84}, "F1": {"Vzz_1e21_V_per_m2": 27.3, "asymmetry": 0.04}, "F2": {"Vzz_1e21_V_per_m2": 27.4, "asymmetry": 0.06}, "F3": {"Vzz_1e21_V_per_m2": 27.5, "asymmetry": 0.06}}}, "ground_state": {"method": "r²SCAN+rVV10", "program": "dft", "energy_above_hull_meV_per_atom": 294, "magnetic_order": "none"}, "notes_on_the_results": {"notes": ["By Löwdin's projections, N1's p orbital along the axis of Vzz holds 1.06 electrons, and the two across it 1.41 each on average; N2's p orbital along the axis of Vzz holds 1.51 electrons, and the two across it 1.12 each on average. These counts move charge from anions to cations, so they compare only between sites with like neighbours, and to about 0.03 electron. In our tests such counts followed large changes of a gradient, but not always those of about 10%.", "Where the asymmetry is near 1, Vzz's sign and axis say little.", "The remaining notes are on the crystal's structure and ground state.", "Its volume ends 7% smaller than in the measured structure from which it began. The calculation leaves out thermal and zero-point expansion."]}, "run_times": {"this_property": ["r²SCAN+rVV10 single point with electric field gradients (54 atoms, 81 k-points): 17 s on 16 vCPUs (AMD EPYC).", "r²SCAN+rVV10 single point (54 atoms, 81 k-points): 31 s on 16 vCPUs (AMD EPYC).", "Together these used 13 vCPU-minutes."]}}